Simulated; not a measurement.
{"formula": "BaPd2Sb2", "space_group": "P2_1/m", "property": "Bader charges", "method": {"name": "r²SCAN+rVV10, with Bader's analysis of the density", "program": "our DFT code", "known_error": "In our tests on over 100 crystals, our DFT code's and VASP's mean charges of an element differed by 0.01 e in the median, and by about 0.3 e at most, in perchlorates, where our DFT code's match a calculation with all the electrons."}, "notes": ["Sites are numbered by element in the order of the structure's list, and are given only where an element's atoms differ by 0.05 e or more.", "A Bader charge is not an oxidation state: in a salt it's usually smaller, and in an alloy it also counts how the atoms share the space.", "Our own script averages the atoms' charges, and gives any maximum of the density on a bond between two like atoms of a non-metal or metalloid to those atoms.", "Electrons between the atoms, as in an electride, count as an atom's unless the density has a maximum there.", "The values leave out spin–orbit coupling."], "values": {"mean_charges_e": {"Ba": 1.28, "Pd": -0.6, "Sb": -0.04}, "charges_of_unlike_sites_e": {"Pd1": -0.67, "Pd2": -0.53, "Sb1": -0.1, "Sb2": 0.02}, "mean_basin_volumes_Å3": {"Ba": 25.6, "Pd": 21.9, "Sb": 25.7}}, "structure": {"cell": {"a": 4.761, "b": 4.737, "c": 10.713, "beta": 90.79}, "sites": [["Ba", "2e", 0.246, 0.25, 0.2446], ["Pd", "2e", 0.249, 0.25, 0.6234], ["Pd", "2e", 0.781, 0.25, 0.0003], ["Sb", "2e", 0.2683, 0.25, 0.8773], ["Sb", "2e", 0.7471, 0.25, 0.4998]], "relaxed_in": "r²SCAN+rVV10", "starting_structure": "a calculated one from the Alexandria database"}, "ground_state": {"method": "r²SCAN+rVV10", "program": "our DFT code", "energy_above_hull_meV_per_atom": 0, "magnetic_order": "none"}, "run_times": {"this_property": ["Our DFT code, r²SCAN+rVV10 single point with Bader charges (10 atoms, 384 k-points): 27 s on 16 vCPUs (Intel Xeon)."]}}